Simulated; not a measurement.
{"formula": "DyRe2", "space_group": "P6_3/mmc", "property": "relaxed structure and formation energy", "method": {"name": "r²SCAN", "program": "our DFT code", "known_error": "On compounds of trivalent lanthanides with 4f in the core in our tests, it missed measured volumes by 1.5% and five formation enthalpies by 0.1 eV per atom on average. Its competing phases and elements may have used one too. Put on one zero, their energies agreed within 0.13 meV per atom in nine of ten, but about one magnetic run in fifty ended in another state."}, "notes": ["A learned potential took the relaxation's first steps, and DFT finished it. No distortion of lower symmetry was looked for, except any that an order of spins or orbitals brings, so the crystal may be unstable against one.", "The values with spin–orbit coupling rest on a further run, with no atom moved. All the others leave it out. In our tests on six compounds, our DFT code and VASP differed by 0.01 eV per atom on average in the coupling's effect on the formation energy. The coupling's change in the states at the Fermi level is from a coarse mesh of k-points, which in our tests left it up to 0.06 per eV per atom off.", "The hull is built from a list of measured and predicted phases of these elements, in the same method. Most of those were relaxed by a learned potential and then loosely by DFT, which in a few left the potential's cell as it was.", "The states at the Fermi level are averaged over about 0.1 eV.", "A label such as Re1 counts that element's sites, in the structure's order.", "The formation energy is relative to hcp Dy (taken without spin, though weak 5d moments would lower it by about 20 meV per atom) and hcp Re.", "Our list of phases has no other structure of this formula, so none was compared.", "Dy is calculated as trivalent, with its 4f electrons held in the core, so their moment and levels are left out. Its PAW file is pslibrary's, regenerated with an added f projector that was set by agreement with VASP.", "Holding 4f in the core leaves false steps in formation energy from one lanthanide to the next. The energy above the hull mostly cancels these steps. A frozen 4f shell overstates the lanthanides' contraction. In our r²SCAN tests against measured cells, insulators' volumes were typically 2% too large with Pr or Nd and 1 to 2% too small with Dy to Tm, against 0.5% too large with Y, La or Lu.", "Its values with spin–orbit coupling are our DFT code's without it, plus the changes that VASP finds in r²SCAN, since our DFT code can't add it with our PAW files that hold 4f electrons in the core."], "structure": {"cell": {"a": 5.394, "c": 8.793}, "sites": [["Dy", "4f", "1/3", "2/3", 0.0617], ["Re", "2a", 0, 0, 0], ["Re", "6h", 0.8293, 0.6586, 0.25]], "relaxed_in": "r²SCAN", "before_relaxation": {"source": "a calculated one from the Materials Project", "space_group": "P6_3/mmc", "cell": {"a": 5.408, "c": 8.797}, "sites": [["Dy", "4f", "1/3", "2/3", 0.0624], ["Re", "2a", 0, 0, 0], ["Re", "6h", 0.8292, 0.6584, 0.25]]}}, "values": {"formation_energy_eV_per_atom": -0.262, "energy_above_hull_meV_per_atom": 0, "band_gap_eV": 0.0, "states_at_fermi_level_per_eV_per_atom": 0.72, "unenhanced_sommerfeld_coefficient_mJ_per_K2_per_mol_of_atoms": 1.69, "density_g_per_cm3": 16.04, "volume_Å3_per_atom": 18.46, "magnetic_order_without_4f_moments": "none", "formation_energy_with_spin_orbit_eV_per_atom": -0.275, "band_gap_with_spin_orbit_eV": 0.0, "states_at_fermi_level_with_spin_orbit_per_eV_per_atom": 0.71, "dimensions_of_bonding": 3, "is_polar": false, "nearest_neighbours_Å": {"Re–Re": 2.63, "Dy–Re": 3.13}, "neighbours": {"Dy": "12 Re (3 at 3.13 and 9 at 3.16 Å) and 4 Dy (3 at 3.30 and 1 at 3.31 Å)", "Re1": "6 Re at 2.72 Å and 6 Dy at 3.16 Å [icosahedron]", "Re2": "6 Re (2 at 2.63, 2 at 2.72 and 2 at 2.76 Å) and 6 Dy (2 at 3.13 and 4 at 3.16 Å) [icosahedron]"}, "lowest_mixture_of_other_formulas": [{"formula": "Dy6Re23", "space_group": "Fm-3m", "share_of_atoms": 0.841, "formation_energy_eV_per_atom": -0.078, "structure_is_by_analogy": true}, {"formula": "Dy", "share_of_atoms": 0.159}], "energy_above_that_mixture_meV_per_atom": -196}, "notes_on_the_results": {"notes": ["The relaxed crystal is itself among the listed phases, one from the Materials Project, and the Materials Project or the COD lists a sample in its space group.", "No lower state came from starting with parallel spins."]}, "run_times": {"relaxation_and_ground_state": ["The learned potential PET-OMat, first guess at the structure, which DFT may not use (12 atoms): 10 s on 4 vCPUs (Intel Xeon).", "Our DFT code, r²SCAN single point, 5 runs (12 atoms): from 9 s (196 k-points, light settings) to 20 s (196 k-points, spin-polarised, light settings) on 4 vCPUs (AMD EPYC), summing to 82 s.", "Our DFT code, r²SCAN relaxation, 2 runs (12 atoms): 7 s (245 k-points, 4 steps) and 13 s (486 k-points, 5 steps) on 16 vCPUs (AMD EPYC).", "Our DFT code, r²SCAN single point with band energies (12 atoms, 320 k-points, bands at 95 k-points): 12 s on 16 vCPUs (AMD EPYC)."]}}